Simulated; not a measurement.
{"formula": "Cu2HfTe2S", "space_group": "C2/m", "property": "point defect", "of": {"defect": "Te vacancy", "site": ["Te", "4i", 0.0689, 0, 0.7899]}, "method": {"name": "r²SCAN supercell at one k-point, searched from several starting structures in PBEsol, corrected for its size, and set against HSE06's band edges", "program": "VASP 6.6.1, with our DFT code for the band edges and the permittivity, and pydefect 0.10.1 for the correction", "known_error": "Seven anion vacancies' levels were 0.6 eV from measured ones on average; formation energies were 0.5 eV off for Schottky and Frenkel pairs, nearly all in halides, and a like calculation of neutral oxygen vacancies was 0.8 eV off; those tests had no host whose gap r²SCAN closes."}, "notes": ["The remaining notes are on the crystal's structure and ground state.", "r²SCAN puts Cu's and Ag's filled d levels too high, so such a compound's gap is typically 0.6 to 1.1 eV too narrow, and can close."], "caution": "Some of these results are doubtful; see the notes after them.", "values": {"host_band_gap_eV": 0.4, "stable_charges": [1, 0], "further_charges_may_be_stable": true, "transition_levels": [{"charges": "+1/0", "above_valence_band_eV": 0.0, "below_conduction_band_eV": 0.4}], "formation_energy_with_fermi_level_at_valence_band_top_eV": {"+2": 3.18, "+1": 3.17, "0": 3.17, "-1": 3.97}, "formation_energy_with_fermi_level_in_mid_gap_eV": 3.17, "growth_for_these_energies": {"favours_the_defect": "most", "chemical_potentials_from_elements_at_0_K_eV": {"Te": -0.22}, "in_equilibrium_with": ["the phases into which the crystal would decompose, in its place", "elemental Cu", "solid Cu₇Te₄ from OQMD"]}, "unpaired_electrons": {"+1": 1, "0": 0}}, "structure": {"cell": {"a": 20.422, "b": 3.977, "c": 7.238, "beta": 103.85}, "sites": [["Cu", "4i", 0.0536, 0, 0.1445], ["Cu", "4i", 0.2872, 0, 0.5806], ["Hf", "4i", 0.3565, 0, 0.9692], ["Te", "4i", 0.0689, 0, 0.7899], ["Te", "4i", 0.2511, 0, 0.2164], ["S", "4i", 0.403, 0, 0.6972]], "relaxed_in": "r²SCAN", "starting_structure": "a calculated one from the Open Quantum Materials Database"}, "ground_state": {"method": "r²SCAN", "program": "our DFT code", "energy_above_hull_meV_per_atom": 53, "magnetic_order": "none"}, "notes_on_the_results": {"notes": ["Charges from +2 to −2 were calculated, in a supercell of 48 atoms whose images lie 10.8 Å apart. There, at one mean-value k-point, away from Γ, VASP relaxed twelve defect structures with PBEsol, and then, with r²SCAN, the best at each charge that the defect held. A relaxation stops, often at its first step in the second functional, once it is predicted to gain under 4 meV more in the first or 8 meV in the second, and that gain is counted. One that runs out of steps may have up to 50 meV left. The size correction (after Kumagai and Oba) uses a static permittivity of 10 to 26 by axis, from our DFT code's perturbation theory with r²SCAN. That functional gives this crystal a direct gap of only 0.38 eV, so the permittivity is a rough one, from a coarse k-mesh that avoids the points of high symmetry. Of two sites it is on the one that is lowest at a charge of +2, by 0.27 eV in PBEsol. Its other charges were started only there, and on another site its levels may differ.", "Aligned by the mean electrostatic potential, HSE06's valence-band top lies 0.30 eV below r²SCAN's, and its conduction-band bottom 0.04 eV above r²SCAN's, whose gap is 0.06 eV with the supercell's settings. Spin–orbit coupling is left out, and may narrow that gap by up to a few tenths of an eV. Unless it is said below, a deep level stays put while those edges move, so its depth changes by that edge's shift.", "No negative state was found to be stable in the gap (though the crossing (0/−1) lies only 0.40 eV inside the conduction band).", "At a charge of +1, with one unpaired electron and 57% of the atoms' spin on two Hf, its 2 nearest Cu (at first 2.66 Å away) move about 0.3 Å outwards, and its 2 nearest Hf (at first 2.84 Å away) move about 0.1 Å outwards. At a charge of 0, its 2 nearest Cu (at first 2.66 Å away) move about 0.15 Å inwards, and its 2 nearest Hf (at first 2.84 Å away) move about 0.05 Å inwards.", "These energies put the crystal 53 meV per atom above its competing phases of other formulas, so it is taken as level with them, which narrows the chemical potentials' range or fixes them.", "With the Fermi level at the conduction-band bottom, S on Te's site and a distant vacancy of S together cost 0.6 eV less, so there this vacancy may turn into such a pair.", "With the Fermi level at the valence-band top, the formation energy is 5.33 eV at a charge of −2. By these runs that charge is never stable, and in a larger cell the defect may not keep it.", "No growth is in equilibrium with so unstable a crystal. Its own atoms' chemical potentials are on average 0.05 eV higher than those that are used, and one element's may be many times that, which would shift the formation energies, but not the levels.", "At a charge of +2, where it isn't stable, the last carriers may be the band's own, which only so small a cell holds near the defect. The level (+1/0) lies inside r²SCAN's own valence band, and would leave the gap if it moved with that edge to HSE06's. The level (+1/0) lies so near the valence-band top that the charge +1 may not be stable."]}, "run_times": {"this_property": ["Our DFT code, r²SCAN single point, 2 runs (12 atoms): 11 s (36 k-points) and 32 s (150 k-points) on 4 vCPUs (Intel Xeon).", "Our DFT code, r²SCAN single point with band energies, 2 runs (12 atoms, 96 k-points): 9 s (bands at 31 k-points) and 17 s (bands at 138 k-points) on 16 vCPUs (Intel Xeon).", "Our DFT code, r²SCAN single point with band energies, 4 runs (12 atoms): from 24 s (96 k-points, bands at 13 k-points) to 30 s (96 k-points, bands at 26 k-points) on 4 vCPUs (Intel Xeon), summing to 1.8 min.", "Our DFT code, HSE06 single point with band energies, 3 runs (12 atoms, 80 k-points): from 5.5 min (bands at 2 k-points) to 8.9 min (bands at 10 k-points) on 16 vCPUs (Intel Xeon), summing to 21 min.", "Our DFT code, HSE06 single point (12 atoms, 80 k-points): 3.6 min on 16 vCPUs (Intel Xeon).", "Our DFT code, r²SCAN DFPT permittivity and Born charges with their ground state (12 atoms, 36 k-points): 6.4 min on 16 vCPUs (Intel Xeon).", "Our DFT code, r²SCAN DFPT Γ-point phonons with their ground state (12 atoms, 36 k-points): 25 min on 16 vCPUs (Intel Xeon).", "pydefect, finite-size charge corrections, 14 runs: 2 to 3 s each on 4 vCPUs (AMD EPYC), summing to 35 s.", "Its runs, timed or not, include those on the perfect crystal, and any on an element, but not those behind its hull of competing phases."]}}